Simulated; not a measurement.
{"formula": "SrO", "space_group": "Fm-3m", "property": "relaxed structure and ground state", "method": {"name": "revPBE", "program": "dft", "in_general": "The crystal is relaxed with density functional theory in a plane-wave PAW code, using revPBE, a GGA functional, with spin. DFT starts from a learned potential's guess (PET-MAD or PET-OMat) where that lies near the starting structure, and from the starting structure too where the guess goes far. A few collinear magnetic orders are tried wherever a moment survives, and the relaxation keeps the starting symmetry unless such an order lowers it. All this is at 0 K, for perfectly ordered crystals, without zero-point energy, spin–orbit coupling, a Hubbard U or long-range dispersion forces."}, "structure": {"cell": {"a": 5.24}, "sites": [["Sr", "4a", 0, 0, 0], ["O", "4b", 0.5, 0.5, 0.5]], "relaxed_in": "revPBE", "starting_structure": "a measured one from the Crystallography Open Database", "before_relaxation": {"space_group": "Fm-3m", "cell": {"a": 5.143}, "sites": [["Sr", "4a", 0, 0, 0], ["O", "4b", 0.5, 0.5, 0.5]]}}, "values": {"volume_Å3_per_atom": 17.99, "density_g_per_cm3": 4.78, "formation_energy_eV_per_atom": -2.564, "band_gap_eV": 3.42, "least_direct_gap_eV": 3.53, "magnetic_order": "none"}, "measured": ["Measured at 298 K: a = 5.161 Å (Verbraeken et al., Journal of Materials Chemistry, 2009; COD 7200689). The relaxed volume is 4.7% larger.", "The calculation began from the structure of COD 7102430 (Hayward, Chemical Communications, 2004, doi:10.1039/b312792c)."], "notes_on_the_results": {"notes": ["Relaxed SrO: space group Fm-3m, 2 atoms in the primitive cell, 17.99 Å³ per atom, 4.78 g/cm³", "Neighbours: Sr has 6 O at 2.62 Å [SrO₆ octahedron]. O has 6 Sr at 2.62 Å. The shortest Sr–Sr distance is 3.71 Å.", "Formation energy: −2.564 eV per atom, from fcc Sr (space group Fm-3m, ferromagnetic in revPBE, unlike the real metal) and O₂ molecules.", "Magnetism: no moments survive from a start with parallel spins.", "Band gap (revPBE): 3.42 eV, indirect, from Γ to X. The least direct gap is 3.53 eV, at X."]}, "run_times": {"this_calculation": ["revPBE single point, 2 runs (2 atoms): 1 s (7×7×7 k-mesh, spin-polarised) and 1 s (1,024 k-points) on 4 vCPUs (Intel Xeon).", "revPBE relaxation (2 atoms, 7×7×7 k-mesh, 5 steps): 2 s on 4 vCPUs (Intel Xeon).", "revPBE single point with band energies, 3 runs (2 atoms, 6×6×6 k-mesh): from 1 s (bands at 68 k-points) to 1 s (bands at 11 k-points) on 4 vCPUs (Intel Xeon), summing to 3 s.", "Together these used 28 vCPU-seconds."]}}